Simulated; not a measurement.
{"formula": "RbKBe2Cl6", "space_group": "C2/c", "property": "refractive index and optical absorption", "method": {"name": "r²SCAN+rVV10 by independent particles, moved to HSE06's gap, without excitons, local fields, phonons or spin–orbit coupling", "program": "dft", "known_error": "In our tests on 54 crystals with direct gaps over 1.2 eV, it missed the refractive index measured below the gap by 3% on average, while Abbe numbers were about a quarter too high, and absorption near the edge was often only half the measured."}, "notes": ["The onsets rest on HSE06's gap, which is too narrow in such halides, and leave out excitons, which lower a real edge and so take back part of that error. In our tests on five, that gap lay from 1.5 eV under the measured edge of absorption to 0.3 above it.", "The remaining notes are on the crystal's structure and ground state.", "The gap of a halide in r²SCAN+rVV10 is typically 25 to 35% too narrow, by our tests."], "values": {"refractive_index_at_long_wavelengths": 1.56, "electronic_permittivity": 2.44, "refractive_index_at_589_nm": 1.58, "refractive_index_at_589_nm_by_polarisation": {"at 25° from c": 1.55, "along b": 1.59, "at 46° from a": 1.6}, "birefringence_at_long_wavelengths": 0.047, "birefringence_at_589_nm": 0.049, "abbe_number": 54, "onset_of_direct_absorption_at_1_per_μm_eV": 7.2, "onset_above_band_gap_eV": 0.4, "onset_of_direct_absorption_at_10_per_μm_eV": 7.76, "direct_absorption_at_589_nm_per_μm": 0, "efficiency_of_an_ideal_solar_cell_0.5_μm_thick_by_direct_absorption_percent": 0.0}, "structure": {"cell": {"a": 12.799, "b": 11.465, "c": 8.276, "beta": 110.77}, "sites": [["Rb", "4e", 0, 0.1404, 0.25], ["K", "4e", 0, 0.6052, 0.25], ["Be", "8f", 0.2379, 0.1088, 0.6769], ["Cl", "8f", 0.1121, 0.3888, 0.1554], ["Cl", "8f", 0.1555, 0.2526, 0.6218], ["Cl", "8f", 0.1741, 0.031, 0.0528]], "relaxed_in": "r²SCAN+rVV10", "starting_structure": "a calculated one from the Alexandria database"}, "ground_state": {"method": "r²SCAN+rVV10", "program": "dft", "energy_above_hull_meV_per_atom": 63, "magnetic_order": "none"}, "notes_on_the_results": {"notes": ["Every transition is moved up by 0.80 eV, which makes the least direct gap 6.83 eV, as in HSE06. The band gap in HSE06 is 6.80 eV, and without phonons nothing is absorbed between the two.", "The transition across r²SCAN+rVV10's least direct gap, at Γ, is weak: its Kane energy 2|p|²/m is 0.20 eV, as a mean over polarisations. The first transition at that point whose mean Kane energy is 1 eV or more lies 0.32 eV higher.", "Direct absorption that is under 1 per μm, but can still matter in a thick piece, begins at the least direct gap of 6.83 eV.", "Some polarisation reaches 1 per μm at 7.14 eV, and at 7.50 eV all of them do, a spread of 0.36 eV. The first polarisation lies at 39° from a and the last at 23° from c, 85° apart.", "Up to 14 eV, the mean ε₂, smoothed by 0.1 eV, has peaks of 2.3 at 8.7 eV and 3.6 at 11.7 eV."]}, "run_times": {"this_property": ["HSE06 single point with band energies (20 atoms, 12 k-points, bands at 4 k-points): 12 s on 16 vCPUs (AMD EPYC).", "r²SCAN+rVV10 single point with independent-particle optics (20 atoms, 36 k-points, 173 bands, k·p interpolation between the k-points): 57 s on 16 vCPUs (Intel Xeon).", "r²SCAN+rVV10 single point with independent-particle optics (20 atoms, 36 k-points, 1 k-point for the optics, 63 empty bands): 32 s on 16 vCPUs (Intel Xeon).", "Together these used 27 vCPU-minutes."]}}